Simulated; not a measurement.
{"formula": "CaReO4", "space_group": "Pbcn", "property": "Bader charges", "method": {"name": "r²SCAN, with Bader's analysis of the density", "program": "our DFT code", "known_error": "In our tests on over 100 crystals, our DFT code's and VASP's mean charges of an element differed by 0.01 e in the median, and by about 0.3 e at most, in perchlorates, where our DFT code's match a calculation with all the electrons."}, "notes": ["Sites are numbered by element in the order of the structure's list, and are given only where an element's atoms differ by 0.05 e or more.", "A Bader charge is not an oxidation state: in a salt it's usually smaller, and in an alloy it also counts how the atoms share the space.", "Our own script averages the atoms' charges, and gives any maximum of the density on a bond between two like atoms of a non-metal or metalloid to those atoms.", "The values leave out spin–orbit coupling.", "The remaining notes are on the crystal's structure and ground state.", "The magnetic orders were compared without spin–orbit coupling, which is strong on Re, and can change which is lowest.", "r²SCAN can choose the wrong magnetic order, or give one to a crystal that really has none."], "caution": "The crystal's structure or ground state is in some doubt; see the notes after the results.", "structure": {"cell": {"a": 5.233, "b": 12.43, "c": 4.997}, "sites": [["Ca", "4c", 0, 0.1548, 0.25], ["Re", "4c", 0, 0.4166, 0.25], ["O", "8d", 0.2093, 0.4586, 0.5278], ["O", "8d", 0.2025, 0.3171, 0.0937]], "relaxed_in": "r²SCAN", "starting_structure": "a calculated one from the Alexandria database"}, "values": {"mean_charges_e": {"Ca": 1.66, "Re": 2.78, "O": -1.11}, "charges_of_unlike_sites_e": {"O1": -1.14, "O2": -1.08}, "mean_basin_volumes_Å3": {"Ca": 12.2, "Re": 9.9, "O": 14.8}}, "ground_state": {"method": "r²SCAN", "program": "our DFT code", "energy_above_hull_meV_per_atom": 0, "magnetic_order": "ferromagnetic", "kind_of_order_is_decided_in_this_method": false}, "notes_on_the_results": {"notes": ["The remaining notes are on the crystal's structure and ground state.", "The magnetic order is undecided, since the lowest states are too close to rank with confidence.", "The gap depends on the order: in r²SCAN and on the same k-points, another state, with opposed spins and no net moment, has a gap that is 0.23 eV wider.", "Without a U, the gap in r²SCAN of a compound with moments on an open d shell can be several times too narrow."]}, "run_times": {"this_property": ["Our DFT code, r²SCAN single point with Bader charges (24 atoms, 144 k-points, spin-polarised): 22 s on 16 vCPUs (AMD EPYC)."]}}